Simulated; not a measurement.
{"formula": "Ge", "crystal": "Ge", "space_group": "Fd-3m", "property": "how much a point defect lowers the lattice thermal conductivity", "of": {"defect": "La on Ge's site", "site": "8a (0.125, 0.125, 0.125)", "charge": -1, "unpaired_electrons": 0, "masses_amu": {"La": 138.9, "Ge": 72.6}, "1e20_per_cm3_as_percent_of_the_atoms": 0.23}, "method": {"programs": "VASP 6.6.1, with our own scripts for the relaxations and force constants", "steps": ["The defect's spin and starting structure were taken from a separate search of ours in VASP, among several structures.", "The aim was to relax it in r²SCAN in supercells of 64 and 216 sites, and in HSE06 and PBEsol in 64, in a uniform background charge, and to take its force constants from moving the nearby atoms by ±0.02 Å, for its scattering of phonons. The runs have a cutoff of 420 eV and one k-point, away from Γ, but for r²SCAN's relaxation in the small supercell, which has 4 symmetric ones."], "sites_in_the_supercells": {"small": 64, "large": 216}}, "no_result": "Its force constants in r²SCAN, in the small supercell, leave one distortion unstable, but relaxing along that gained under 1 meV. So either its well is too flat for these force constants to resolve, or the single k-point has softened it, and no harmonic scattering rates can be given.", "structure": {"host": {"cell_in_Å": {"r²SCAN": {"a": 5.68}, "HSE06": {"a": 5.675}, "PBEsol": {"a": 5.701}}, "sites_in_r²SCAN": [["Ge", "8a", 0.125, 0.125, 0.125]], "origin_choice": 2, "starting_structure": "a measured one from the Crystallography Open Database"}}, "notes": ["VASP prints its BRMIX warning once in a charged cell's first, rough run, since that starts from neutral atoms' density. That one is harmless."], "run_times": ["r²SCAN relaxation in VASP, 2 runs (64 atoms): 456 to 1,134 s each on 32 vCPUs (AMD EPYC, Intel Xeon).", "r²SCAN relaxation in VASP, 2 runs (64 atoms): 53 to 131 s each on 16 vCPUs (AMD EPYC).", "r²SCAN force constants in VASP, 3 runs (64 atoms): 502 to 4,582 s each on 16 vCPUs (AMD EPYC, Intel Xeon).", "the change in the force constants, and the supercell's stability, 2 runs: 2 s each on 4 vCPUs (AMD EPYC)."]}